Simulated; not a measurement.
{"formula": "KV6O11", "space_group": "P2_1", "property": "relaxed structure and formation energy", "method": {"name": "r²SCAN+U (U = 1 eV on V)", "program": "dft", "known_error": "On oxides and halides with a U in our tests, it missed measured formation enthalpies by 0.03 eV per atom and volumes by 1% on average. Its competing phases and elements may have used any of our builds. Put on one zero, their energies agreed within 0.13 meV per atom in nine of ten, but about one magnetic run in fifty ended in another state."}, "notes": ["A learned potential took the relaxation's first steps, and DFT finished it. No distortion of lower symmetry was looked for, except any that an order of spins or orbitals brings, so the crystal may be unstable against one.", "The hull is built from a list of measured and predicted phases of these elements, in the same method. Most of those were relaxed by a learned potential and then loosely by DFT, which in a few left the potential's cell as it was.", "The energies of the metals with a U, and of O₂, F₂ and Cl₂, each have a shift that is fitted to measured formation enthalpies.", "A label such as V1 counts that element's sites, in the structure's order.", "The formation energy is relative to bcc K, V's fitted energy and O₂'s fitted energy.", "In our tests on oxides, the gap in r²SCAN with a U missed measured ones by 0.5 eV on average, and was about as often too wide as too narrow.", "r²SCAN+U can choose the wrong magnetic order, or give one to a crystal that really has none.", "With a U, an order of the d orbitals can distort a crystal far more than it really does."], "caution": "Some of these results are doubtful; see the notes after them.", "values": {"formation_energy_eV_per_atom": -2.492, "energy_above_hull_meV_per_atom": 10, "band_gap_eV": 0.42, "gap_is_direct": false, "least_direct_gap_eV": 0.5, "density_g_per_cm3": 4.52, "volume_Å3_per_atom": 10.62, "magnetic_order": "ferromagnetic", "kind_of_order_is_decided_in_this_method": true, "net_moment_μB_per_formula_unit": 9.0, "dimensions_of_bonding": 3, "is_polar": true, "nearest_neighbours_Å": {"V–O": 1.73, "K–O": 2.77}, "neighbours": {"K": "12 O at 2.77 to 2.96 Å [KO₁₂ anticuboctahedron]", "V1 and V6": "6 O at 1.92 to 2.13 Å [VO₆ octahedron, uneven bonds, angles 81 to 100°]", "V2 and V4": "6 O at 1.87 to 2.07 Å [VO₆ octahedron, angles 82 to 97°]", "V3": "5 O (3 at 1.73 to 1.84 and 2 at 2.13 Å) [VO₅ trigonal bipyramid]", "V5": "6 O at 1.93 to 2.15 Å [VO₆ octahedron, uneven bonds, angles 79 to 102°]", "O1, O2, O6, O7, O8 and O9": "3 V at 1.87 to 2.03 Å and 1 K at 2.77 to 2.83 Å", "O3 and O4": "4 V at 1.99 to 2.13 Å", "O5 and O11": "3 V at 1.83 to 2.05 Å and 2 K at 2.87 to 2.96 Å", "O10": "3 V (1 at 1.73, 1 at 2.13 and 1 at 2.15 Å) and 2 K at 2.85 and 2.87 Å"}, "shortest_distances_of_other_pairs_Å": {"V–V": 2.74, "K–V": 3.31}, "lowest_mixture_of_other_formulas": [{"formula": "V3O5", "space_group": "P-1", "share_of_atoms": 0.741, "formation_energy_eV_per_atom": -2.519, "structure_is_from": "the Materials Project"}, {"formula": "K3V3O8", "space_group": "P-3m1", "share_of_atoms": 0.259, "formation_energy_eV_per_atom": -2.451, "structure_is_from": "the Materials Project"}], "energy_above_that_mixture_meV_per_atom": 10}, "structure": {"cell": {"a": 5.724, "b": 13.165, "c": 5.804, "beta": 119.03}, "sites": [["K", "2a", 0.1682, 0, 0.3344], ["V", "2a", 0.0032, 0.2503, 0.4933], ["V", "2a", 0.0072, 0.7522, 0.0138], ["V", "2a", 0.167, 0.5018, 0.3343], ["V", "2a", 0.486, 0.2505, 0.4914], ["V", "2a", 0.4979, 0.6056, 0.9962], ["V", "2a", 0.4981, 0.8977, 0.9988], ["O", "2a", 0.1509, 0.673, 0.8322], ["O", "2a", 0.1619, 0.3259, 0.8343], ["O", "2a", 0.1623, 0.3399, 0.3161], ["O", "2a", 0.1697, 0.6632, 0.3304], ["O", "2a", 0.1997, 0.0003, 0.8559], ["O", "2a", 0.3225, 0.1733, 0.169], ["O", "2a", 0.325, 0.8262, 0.6435], ["O", "2a", 0.3323, 0.8258, 0.1691], ["O", "2a", 0.3338, 0.172, 0.6564], ["O", "2a", 0.3377, 0.4991, 0.6749], ["O", "2a", 0.3439, 0.5001, 0.1431]], "relaxed_in": "r²SCAN+U (U = 1 eV on V)", "before_relaxation": {"source": "a calculated one from the Materials Project", "space_group": "P6_3mc", "cell": {"a": 5.927, "c": 13.388}, "sites": [["K", "2b", "1/3", "2/3", 0], ["V", "2a", 0, 0, 0.1025], ["V", "2a", 0, 0, 0.3934], ["V", "2b", "1/3", "2/3", 0.4947], ["V", "6c", 0.4996, 0.5004, 0.7477], ["O", "2b", "1/3", "2/3", 0.336], ["O", "2b", "1/3", "2/3", 0.6604], ["O", "6c", 0.1519, 0.8481, 0.4977], ["O", "6c", 0.1721, 0.8279, 0.1717], ["O", "6c", 0.1729, 0.8271, 0.8252]]}}, "notes_on_the_results": {"notes": ["The crystal's structure is within 0.1 Å of space group Cmc2_1.", "The crystal's relaxation began in space group P6_3mc with 36 atoms in the primitive cell, and didn't keep that symmetry.", "Through their 6 O, V1, V2 and V4 each share edges with 4 V, and corners with 6 V (V–O–V 123 to 130°). Through its 5 O, V3 shares corners with 12 V (V–O–V 123 to 142°). Through their 6 O, V5 and V6 each share a face with 1 V, and corners with 9 V (V–O–V 124 to 142°). That count leaves out K.", "No other structure of this formula was found to lie lower.", "Occupations of the d shells' natural orbitals, out of 1 for each spin, with U = 1 eV on V: V6, majority 0.94, 0.90, 0.31, 0.23, 0.18 and minority 0.23, 0.19, 0.11, 0.08, 0.07; V5, majority 0.93, 0.92, 0.29, 0.24, 0.18 and minority 0.22, 0.19, 0.10, 0.08, 0.07; V3, majority 0.97, 0.38, 0.34, 0.29, 0.23 and minority 0.27, 0.26, 0.22, 0.15, 0.09; V1, majority 0.93, 0.77, 0.31, 0.26, 0.24 and minority 0.25, 0.23, 0.13, 0.09, 0.08. Other sites are left out.", "The electrons with a U may settle in several states, and this is the lowest that a search found in this cell. The orbitals with a U have less symmetry than the starting structure, and the atoms were free to follow.", "The band gap is indirect, from a point near k = (0.29, 0, 0.35) to the zone-boundary point k = (0.5, 0, −0.5). Both edges of the gap belong to the majority spin. The least direct gap within one spin lies at a point near k = (0.33, 0, −0.64). Here k is in the reciprocal axes of the conventional cell."]}, "run_times": {"relaxation_and_ground_state": ["The learned potential PET-OMat, first guess at the structure, which DFT may not use (36 atoms): 11 s on 4 vCPUs (AMD EPYC).", "r²SCAN+U single point (36 atoms, 32 k-points, spin-polarised): 2.6 min on 4 vCPUs (AMD EPYC).", "r²SCAN+U search for the lowest filling of the orbitals (36 atoms, 18 k-points, spin-polarised, light settings): 14 min on 16 vCPUs (AMD EPYC).", "r²SCAN+U search for the lowest filling of the orbitals, 3 runs (36 atoms, 10 k-points, spin-polarised, light settings): 97 s to 21 min each on 4 vCPUs (AMD EPYC), summing to 36 min.", "r²SCAN+U single point, 61 runs: from 17 s (36 atoms, 60 k-points, light settings) to 2.8 min (72 atoms, 72 k-points, spin-polarised) on 16 vCPUs, summing to 70 min.", "r²SCAN+U single point, 4 runs (36 atoms, spin-polarised): from 40 s (16 k-points, light settings) to 6.3 min (32 k-points) on 4 vCPUs (AMD EPYC), summing to 11 min.", "r²SCAN+U relaxation, 18 runs (spin-polarised): from 61 s (36 atoms, 120 k-points, 2 steps) to 20 min (72 atoms, 36 k-points, 30 steps) on 16 vCPUs (AMD EPYC), summing to 1.9 h.", "r²SCAN+U relaxation, unconverged, 2 runs (36 atoms, 60 k-points, spin-polarised): 13 min (32 steps) and 15 min (31 steps) on 16 vCPUs (AMD EPYC).", "r²SCAN+U single point with band energies, 2 runs (36 atoms, 144 k-points, spin-polarised): 84 s (bands at 16 k-points) and 3.4 min (bands at 125 k-points) on 16 vCPUs (AMD EPYC).", "Together these used 65 vCPU-hours."]}}